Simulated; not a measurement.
{"formula": "NiFeV4O12", "space_group": "C2", "property": "band gap", "method": {"name": "HSE06, without phonons or spin–orbit coupling", "program": "dft", "known_error": "In our tests on 44 magnetic insulators of 3d metals, HSE06 missed the measured gap, mostly an edge of absorption, by 0.7 eV on average, and was usually too wide."}, "notes": ["The least direct gap is taken within one spin.", "HSE06's band edges were sought on its k-mesh, at points where the ground state's bands lie at or near their edges, and where its own levels pointed to a narrower gap. So a place that symmetry doesn't fix is usually taken from those bands, and is only rough.", "Coordinates of k are in the reciprocal axes of the conventional cell.", "The remaining notes are on the crystal's structure and ground state.", "r²SCAN+U can choose the wrong magnetic order, or give one to a crystal that really has none."], "caution": "The crystal's structure or ground state is in some doubt; see the notes after the results.", "structure": {"cell": {"a": 9.927, "b": 8.966, "c": 5.78, "beta": 110.76}, "sites": [["Ni", "2a", 0, -0.0004, 0], ["Fe", "2b", 0, 0.1682, 0.5], ["V", "4c", 0.2022, 0.6761, 0.9904], ["V", "4c", 0.2038, 0.4942, 0.4945], ["O", "4c", 0.1143, 0.0039, 0.3844], ["O", "4c", 0.1168, 0.1648, 0.9008], ["O", "4c", 0.1368, 0.5935, 0.6939], ["O", "4c", 0.141, 0.5755, 0.1974], ["O", "4c", 0.1458, 0.8497, 0.9731], ["O", "4c", 0.1467, 0.3208, 0.4738]], "relaxed_in": "r²SCAN+U (U = 2.4 eV on Ni, 2.5 eV on Fe and 1 eV on V)", "starting_structure": "a calculated one from the Materials Project"}, "values": {"band_gap_eV": 1.77, "gap_type": "between opposite spins", "valence_top_at": "zone-boundary point k = (1, 0, −0.5)", "conduction_bottom_at": "near k = (0.78, 0, −0.29)", "least_direct_gap_eV": 1.82, "least_direct_gap_at": "zone-boundary point k = (1, 0, −0.5)", "sizes_of_the_largest_moments_within_atomic_spheres_μB": {"Fe": 3.44, "Ni": 1.72}}, "ground_state": {"method": "r²SCAN+U", "program": "dft", "energy_above_hull_meV_per_atom": 15, "band_gap_eV": 1.23, "magnetic_order": "ferromagnetic", "kind_of_order_is_decided_in_this_method": false}, "notes_on_the_results": {"notes": ["The valence top is in the minority spin, and the conduction bottom in the other.", "At their nearest, the two edges' k-points lie 0.23 Å⁻¹ apart.", "The remaining notes are on the crystal's structure and ground state.", "The magnetic order is undecided, since the lowest states are too close to rank with confidence.", "The gap depends on the order: in r²SCAN+U and on the same k-points, another state, with opposed spins and no net moment, has a gap that is 0.06 eV wider."]}, "run_times": {"this_property": ["HSE06 single point with band energies (18 atoms, 36 k-points, bands at 5 k-points, spin-polarised): 2.1 min on 16 vCPUs (AMD EPYC)."]}}